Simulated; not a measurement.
{"formula": "MgIr4Ga3", "space_group": "P4/mmm", "property": "electric field gradients and quadrupole couplings", "method": {"name": "r²SCAN", "program": "dft", "known_error": "In our tests on 74 crystals, 83 quadrupole couplings of various elements lay typically 10% from the measured ones, and within 25% four times in five, though small ones can be far off."}, "notes": ["Spin–orbit coupling is left out, which can move the gradients at and beside Ir. In our tests it moved some heavy elements' by next to nothing, and Bi's in Bi₂Se₃ by over half."], "caution": "Some of these results are doubtful; see the notes after them.", "structure": {"cell": {"a": 4.279, "c": 6.074}, "sites": [["Mg", "1a", 0, 0, 0], ["Ir", "4i", 0, 0.5, 0.2571], ["Ga", "1b", 0, 0, 0.5], ["Ga", "1c", 0.5, 0.5, 0], ["Ga", "1d", 0.5, 0.5, 0.5]], "relaxed_in": "r²SCAN", "starting_structure": "a calculated one from the Alexandria database"}, "values": {"sites": null}, "ground_state": {"method": "r²SCAN", "program": "dft", "energy_above_hull_meV_per_atom": 0, "magnetic_order": "none"}, "notes_on_the_results": {"notes": ["The gradients are for atoms at rest. Vzz is the tensor's principal value of largest size, in 10²¹ V/m², and η its asymmetry. C_Q is the size of eQVzz/h, for ¹⁹¹Ir, which has spin 3/2 and Q = +816 mb (Stone, IAEA, INDC(NDS)-0833, 2021). A site's number counts its element's sites in the structure's order. None is given as a value, since a gradient at Ir didn't settle.", "The gradient at Ir didn't settle, since its Vzz of about +0.70 changes by 0.23 on a coarser mesh of k-points.", "Vzz at other sites: Mg −0.09, Ga1 −2.37, Ga2 +2.52, Ga3 +0.30.", "At another element's site that isn't called unsure, a coarser mesh of k-points may change the gradient by up to a quarter, or by 0.04 × 10²¹ V/m² where it is small."]}, "run_times": {"this_property": ["r²SCAN single point with electric field gradients (8 atoms, 3,528 k-points, 800 eV cutoff): 44 s on 16 vCPUs (AMD EPYC).", "r²SCAN single point with electric field gradients (8 atoms, 1,694 k-points, 800 eV cutoff): 94 s on 4 vCPUs (AMD EPYC).", "Together these used 18 vCPU-minutes."]}}